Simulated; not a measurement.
{"formula": "LaScPd2", "space_group": "P4/mmm", "property": "relaxed structure and formation energy", "method": {"name": "r²SCAN", "program": "dft", "known_error": "On alloys and other crystals with few anions or none in our tests, it missed measured formation enthalpies by 0.05 eV per atom and volumes by 1.5% on average. Its competing phases and elements may have used any of our builds. Put on one zero, their energies agreed within 0.13 meV per atom in nine of ten, but about one magnetic run in fifty ended in another state."}, "notes": ["A learned potential took the relaxation's first steps, and DFT finished it. No distortion of lower symmetry was looked for, except any that an order of spins or orbitals brings, so the crystal may be unstable against one.", "The hull is built from a list of measured and predicted phases of these elements, in the same method. Most of those were relaxed by a learned potential and then loosely by DFT, which in a few left the potential's cell as it was.", "In our tests the cohesive energies of 22 transition metals missed by 0.4 eV per atom on average, and a compound carries its elements' errors in proportion.", "The states at the Fermi level are averaged over about 0.1 eV.", "The formation energy is relative to double hcp La, hcp Sc (ferromagnetic in r²SCAN, unlike the real metal; the moments lower that metal by about 40 meV per Sc atom) and fcc Pd (ferromagnetic in r²SCAN, unlike the real metal; the moments lower that metal by about 10 meV per Pd atom)."], "values": {"formation_energy_eV_per_atom": -0.805, "energy_above_hull_meV_per_atom": 72, "cohesive_energy_eV_per_atom": 4.84, "band_gap_eV": 0.0, "states_at_fermi_level_per_eV_per_atom": 0.92, "unenhanced_sommerfeld_coefficient_mJ_per_K2_per_mol_of_atoms": 2.17, "density_g_per_cm3": 7.86, "volume_Å3_per_atom": 20.96, "magnetic_order": "none", "dimensions_of_bonding": 3, "is_polar": false, "nearest_neighbours_Å": {"Sc–Pd": 2.83, "La–Pd": 3.21}, "neighbours": {"La": "8 Pd at 3.21 Å, 4 La at 3.41 Å and 2 Sc at 3.60 Å", "Sc": "8 Pd at 2.83 Å, 4 Sc at 3.41 Å and 2 La at 3.60 Å", "Pd": "4 Sc at 2.83 Å, 5 Pd (1 at 2.97 and 4 at 3.41 Å) and 4 La at 3.21 Å"}, "lowest_mixture_of_other_formulas": [{"formula": "LaPd", "space_group": "Cmcm", "share_of_atoms": 0.5, "formation_energy_eV_per_atom": -0.844, "structure_is_from": "the Materials Project"}, {"formula": "ScPd", "space_group": "Pm-3m", "share_of_atoms": 0.5, "formation_energy_eV_per_atom": -0.908, "structure_is_from": "the Materials Project"}], "energy_above_that_mixture_meV_per_atom": 72}, "structure": {"cell": {"a": 3.411, "c": 7.206}, "sites": [["La", "1a", 0, 0, 0], ["Sc", "1b", 0, 0, 0.5], ["Pd", "2h", 0.5, 0.5, 0.294]], "relaxed_in": "r²SCAN", "before_relaxation": {"source": "a calculated one from the Alexandria database", "space_group": "P4/mmm", "cell": {"a": 3.388, "c": 7.362}, "sites": [["La", "1a", 0, 0, 0], ["Sc", "1b", 0, 0, 0.5], ["Pd", "2h", 0.5, 0.5, 0.2929]]}}, "notes_on_the_results": {"notes": ["Another structure of this formula, one built by analogy in space group Fm-3m, lies 86 meV per atom above the crystal.", "No lower state came from starting with parallel or opposed spins."]}, "run_times": {"relaxation_and_ground_state": ["The learned potential PET-MAD, first guess at the structure, which DFT may not use (4 atoms): 15 s on 4 vCPUs (AMD EPYC).", "r²SCAN single point, 10 runs: from 6 s (4 atoms, 100 k-points, spin-polarised) to 17 s (8 atoms, 200 k-points, spin-polarised, light settings) on 4 vCPUs (AMD EPYC), summing to 1.8 min.", "r²SCAN relaxation (4 atoms, 432 k-points, 6 steps): 14 s on 4 vCPUs (AMD EPYC).", "r²SCAN relaxation (4 atoms, 2,560 k-points, 7 steps): 17 s on 16 vCPUs (AMD EPYC).", "r²SCAN single point with band energies (4 atoms, 512 k-points, bands at 228 k-points): 14 s on 4 vCPUs (AMD EPYC).", "Together these used 15 vCPU-minutes."]}}